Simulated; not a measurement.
{"formula": "HfV4W", "space_group": "F-43m", "property": "Bader charges", "method": {"name": "r²SCAN, with Bader's analysis of the density", "program": "our DFT code", "known_error": "In our tests on over 100 crystals, our DFT code's and VASP's mean charges of an element differed by 0.01 e in the median, and by about 0.3 e at most, in perchlorates, where our DFT code's match a calculation with all the electrons."}, "notes": ["A Bader charge is not an oxidation state: in a salt it's usually smaller, and in an alloy it also counts how the atoms share the space.", "Our own script averages the atoms' charges, and gives any maximum of the density on a bond between two like atoms of a non-metal or metalloid to those atoms.", "Electrons between the atoms, as in an electride, count as an atom's unless the density has a maximum there.", "The values leave out spin–orbit coupling."], "caution": "The crystal's structure or ground state is in some doubt; see the notes after the results.", "structure": {"cell": {"a": 7.113}, "sites": [["Hf", "4a", 0, 0, 0], ["V", "16e", 0.6254, 0.6254, 0.6254], ["W", "4c", 0.25, 0.25, 0.25]], "relaxed_in": "r²SCAN", "starting_structure": "a calculated one from the Alexandria database"}, "values": {"mean_charges_e": {"Hf": 1.26, "V": -0.01, "W": -1.23}, "mean_basin_volumes_Å3": {"Hf": 14.2, "V": 13.1, "W": 23.3}}, "ground_state": {"method": "r²SCAN", "program": "our DFT code", "energy_above_hull_meV_per_atom": 26, "magnetic_order": "ferromagnetic", "kind_of_order_is_decided_in_this_method": false}, "notes_on_the_results": {"notes": ["The remaining notes are on the crystal's structure and ground state.", "DFT often gives a metal weak moments that the real one lacks, so this one's may not be real."]}, "run_times": {"this_property": ["Our DFT code, r²SCAN single point with Bader charges (6 atoms, 1,024 k-points, spin-polarised): 74 s on 4 vCPUs (AMD EPYC)."]}}